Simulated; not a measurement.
{"formula": "YTiGe", "space_group": "I4/mmm", "property": "shifts of the vibrations at Γ with pressure", "method": {"name": "harmonic modes at Γ, from force constants by displacements in r²SCAN, in cells with 2% less and more volume, with the shape and atoms relaxed, in the same magnetic order", "program": "The DFT code, with our own scripts for the modes and their slopes", "known_error": "In our only test on a metal, Sb, the slope was nearly twice the measured one, while in 14 insulators without moments, half of 62 measured slopes, all under 10 cm⁻¹ per GPa, were met within 0.4."}, "notes": ["A Grüneisen parameter is −d ln ν/d ln V, and a slope is that times the frequency over the bulk modulus, both at zero pressure and 0 K.", "In our tests, two codes' Grüneisen parameters differed by up to 0.15 for lines above 170 cm⁻¹, and mostly by up to 0.4 for those from 90 to 150, and none under 90 was compared. For a line near 90 cm⁻¹ that pressure softens fast, they were −5.9 and −4.4.", "In our tests on 20 non-magnetic metals in r²SCAN, 1.5 times the k-points along each axis changed the highest line's Grüneisen parameter by 3% or less in 18, and by 10 and 14% in the other two.", "The k-points can move a metal's low modes far: in our tests a denser mesh raised one by half in one metal, and made a large imaginary one real in another.", "The remaining notes are on the crystal's structure and ground state.", "r²SCAN can give a metal moments that are too large, or that the real one lacks, and can choose the wrong order."], "caution": "Some of these results are doubtful; see the notes after them.", "values": {"highest_mode_slope_cm-1_per_GPa": 3.6, "highest_mode_gruneisen_parameter": 1.3, "least_gruneisen_parameter_of_modes_from_50_cm-1": 0.86, "modes": [{"frequency_cm-1": 104, "symmetry": "Eg", "allowed_in": "Raman", "gruneisen_parameter": 1.0, "slope_cm-1_per_GPa": 1.2, "kinetic_energy_and_motion": "Y 57%, Ge 43%"}, {"frequency_cm-1": 151, "symmetry": "A1g", "allowed_in": "Raman", "gruneisen_parameter": 1.7, "slope_cm-1_per_GPa": 2.8, "kinetic_energy_and_motion": "Y 92%"}, {"frequency_cm-1": 156, "symmetry": "Eu", "allowed_in": "infrared", "gruneisen_parameter": 1.3, "slope_cm-1_per_GPa": 2.2, "kinetic_energy_and_motion": "Ti 60%, Y 40%"}, {"frequency_cm-1": 165, "symmetry": "A2u", "allowed_in": "infrared", "gruneisen_parameter": 1.8, "slope_cm-1_per_GPa": 3.4, "kinetic_energy_and_motion": "Y 52%, Ge 46%"}, {"frequency_cm-1": 172, "symmetry": "A1g", "allowed_in": "Raman", "gruneisen_parameter": 1.91, "slope_cm-1_per_GPa": 3.6, "kinetic_energy_and_motion": "Ge 92%; stretches Ti–Ge"}, {"frequency_cm-1": 183, "symmetry": "Eu", "allowed_in": "infrared", "gruneisen_parameter": 1.39, "slope_cm-1_per_GPa": 2.8, "kinetic_energy_and_motion": "Ge 46%, Ti 41%"}, {"frequency_cm-1": 192, "symmetry": "Eg", "allowed_in": "Raman", "gruneisen_parameter": 1.76, "slope_cm-1_per_GPa": 3.8, "kinetic_energy_and_motion": "Ge 57%, Y 43%"}, {"frequency_cm-1": 214, "symmetry": "B2u", "allowed_in": "neither Raman nor infrared", "gruneisen_parameter": 0.86, "slope_cm-1_per_GPa": 2.0, "kinetic_energy_and_motion": "Ti 100%; stretches Ti–Ge"}, {"frequency_cm-1": 231, "symmetry": "Eu", "allowed_in": "infrared", "gruneisen_parameter": 1.73, "slope_cm-1_per_GPa": 4.4, "kinetic_energy_and_motion": "Ti 76%, Ge 19%; stretches Ti–Ge"}, {"frequency_cm-1": 251, "symmetry": "A2u", "allowed_in": "infrared", "gruneisen_parameter": 1.3, "slope_cm-1_per_GPa": 3.6, "kinetic_energy_and_motion": "Ti 75%, Ge 20%; stretches Ti–Ge"}], "bulk_modulus_GPa": 90, "percent_change_of_axes_for_1_percent_of_volume": {"a": 0.35, "c": 0.3}}, "structure": {"cell": {"a": 4.057, "c": 15.437}, "sites": [["Y", "4e", 0, 0, 0.1745], ["Ti", "4c", 0, 0.5, 0], ["Ge", "4e", 0, 0, 0.378]], "relaxed_in": "r²SCAN", "starting_structure": "a calculated one from the Materials Project"}, "ground_state": {"method": "r²SCAN", "program": "dft", "energy_above_hull_meV_per_atom": 0, "magnetic_order": "ferromagnetic"}, "notes_on_the_results": {"notes": ["If it's really a metal, free electrons largely hide the infrared lines.", "A separate calculation of its harmonic spectrum, by frozen waves, found no imaginary mode at its own wavevectors."]}, "run_times": {"this_property": ["r²SCAN relaxation in a fixed cell, 7 runs (6 atoms, 800 k-points, spin-polarised): from 11 s (2 steps) to 26 s (4 steps) on 16 vCPUs (AMD EPYC), summing to 1.8 min.", "r²SCAN finite-difference Γ-point phonons with their ground state, 3 runs (6 atoms, 800 k-points, spin-polarised): 4.0 to 4.4 min each on 16 vCPUs (Intel Xeon), summing to 13 min.", "Together these used 3.9 vCPU-hours."]}}